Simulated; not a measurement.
{"formula": "La4FeSb2Se10", "space_group": "Pbcm", "property": "Bader charges", "method": {"name": "r²SCAN+rVV10, with Bader's analysis of the density", "program": "our DFT code", "known_error": "In our tests on over 100 crystals, our DFT code's and VASP's mean charges of an element differed by 0.01 e in the median, and by about 0.3 e at most, in perchlorates, where our DFT code's match a calculation with all the electrons."}, "notes": ["Sites are numbered by element in the order of the structure's list, and are given only where an element's atoms differ by 0.05 e or more.", "A Bader charge is not an oxidation state: in a salt it's usually smaller, and in an alloy it also counts how the atoms share the space.", "Our own script averages the atoms' charges, and gives any maximum of the density on a bond between two like atoms of a non-metal or metalloid to those atoms.", "The values leave out spin–orbit coupling.", "The remaining notes are on the crystal's structure and ground state.", "Without a U, the gap in r²SCAN+rVV10 of a compound with moments on an open d shell can be several times too narrow.", "r²SCAN+rVV10 can choose the wrong magnetic order, or give one to a crystal that really has none."], "caution": "The crystal's structure or ground state is in some doubt; see the notes after the results.", "values": {"mean_charges_e": {"La": 1.84, "Fe": 0.91, "Sb": 0.94, "Se": -1.02}, "charges_of_unlike_sites_e": {"La1": 1.91, "La2": 1.88, "La3": 1.79, "La4": 1.79, "Se1": -0.92, "Se2": -1.05, "Se3": -0.92, "Se4": -0.91, "Se5": -1.14, "Se6": -1.13}, "mean_basin_volumes_Å3": {"La": 21.4, "Fe": 12.8, "Sb": 21.7, "Se": 28.7}}, "structure": {"cell": {"a": 15.621, "b": 7.931, "c": 13.853}, "sites": [["La", "4c", 0.1245, 0.25, 0], ["La", "4c", 0.6253, 0.25, 0], ["La", "4d", 0.1891, 0.6245, 0.25], ["La", "4d", 0.4348, 0.3699, 0.25], ["Fe", "4c", 0.3777, 0.25, 0], ["Sb", "4d", 0.0343, 0.9519, 0.25], ["Sb", "4d", 0.2841, 0.048, 0.25], ["Se", "4d", 0.1258, 0.2404, 0.25], ["Se", "4d", 0.3745, 0.7575, 0.25], ["Se", "8e", 0.045, 0.5806, 0.1016], ["Se", "8e", 0.2065, 0.5874, 0.602], ["Se", "8e", 0.2895, 0.077, 0.6023], ["Se", "8e", 0.4642, 0.0814, 0.1055]], "relaxed_in": "r²SCAN+rVV10", "starting_structure": "a measured one from the Crystallography Open Database"}, "ground_state": {"method": "r²SCAN+rVV10", "program": "our DFT code", "energy_above_hull_meV_per_atom": 5, "magnetic_order": "antiferromagnetic"}, "notes_on_the_results": {"notes": ["The remaining notes are on the crystal's structure and ground state.", "The ground state's band edges weren't searched for again with spin–orbit coupling, so its gap with that may be too wide."]}, "run_times": {"this_property": ["Our DFT code, r²SCAN+rVV10 single point with Bader charges (68 atoms, 24 k-points, spin-polarised): 34 min on 16 vCPUs (AMD EPYC)."]}}